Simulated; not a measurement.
{"formula": "EuYNi2Ge4", "space_group": "Amm2", "property": "magnetic ground state among collinear orders", "method": {"name": "r²SCAN", "program": "dft", "known_error": "On compounds whose moments are Eu's in our tests, it told rightly whether a magnet has a net moment or is an antiferromagnet in 40 of 65, gave a net moment to 25 of the 51 antiferromagnets, and gave moments to all 6 that have no magnetic order. Its competing phases and elements may have used any of our builds. Put on one zero, their energies agreed within 0.13 meV per atom in nine of ten, but about one magnetic run in fifty ended in another state."}, "notes": ["The moments are spins alone, and a site's is that within a sphere whose radius is about 0.4 of its atom's shortest bond.", "r²SCAN puts Eu's filled 4f levels too high, which narrows the gap of a compound of divalent Eu or closes it, and its volume can be 5% too small. It also binds trivalent Eu too weakly, by about 0.6 eV for each Eu atom beyond its usual error, in our test against measurement.", "r²SCAN can choose the wrong magnetic order in a metal."], "caution": "Some of these results are doubtful; see the notes after them.", "structure": {"cell": {"a": 4.125, "b": 4.193, "c": 16.782}, "sites": [["Eu", "2a", 0, 0, 0], ["Y", "2b", 0.5, 0, 0.2177], ["Ni", "2a", 0, 0, 0.7867], ["Ni", "2b", 0.5, 0, 0.4254], ["Ge", "2a", 0, 0, 0.3566], ["Ge", "2a", 0, 0, 0.651], ["Ge", "2b", 0.5, 0, 0.5648], ["Ge", "2b", 0.5, 0, 0.8563]], "relaxed_in": "r²SCAN", "starting_structure": "a calculated one from the Open Quantum Materials Database"}, "values": {"magnetic_order": "antiferromagnetic", "kind_of_order_is_decided_in_this_method": true, "net_moment_μB_per_formula_unit": 0.0, "site_moments_μB": {"Eu": [6.71, -6.71]}, "list_of_orders": [{"order": "the ground state's order (spins opposed in all of the Eu–Eu pairs at 4.13 Å, all at 4.19 Å and half at 8.65 Å)", "energy_meV_per_magnetic_atom": -10.2}, {"order": "spins opposed in all of the Eu–Eu pairs at 4.13 Å, none at 4.19 Å and none at 8.65 Å", "energy_meV_per_magnetic_atom": -5.3}, {"order": "spins opposed in all of the Eu–Eu pairs at 4.13 Å, none at 4.19 Å and all at 8.65 Å", "energy_meV_per_magnetic_atom": -4.5}, {"order": "spins opposed in none of the Eu–Eu pairs at 4.13 Å, all at 4.19 Å and half at 8.65 Å", "energy_meV_per_magnetic_atom": -1.4}, {"order": "parallel spins", "energy_meV_per_magnetic_atom": 0}]}, "ground_state": {"method": "r²SCAN", "program": "dft", "energy_above_hull_meV_per_atom": 0}, "notes_on_the_results": {"notes": ["By their coarse meshes of k-points, the list's energies can be several meV off.", "Spins are opposed in all of the Eu–Eu pairs at 4.13 Å and in all at 4.19 Å. The spins form alternating (111) layers, 2.9 Å apart.", "This is the lowest state found from six collinear starts. The list's distances and energies, per Eu, are from rougher runs with fewer k-points, on the structure relaxed from parallel spins. With the full k-points, and relaxed only where that promised a gain, this state lies 9.5 meV per Eu below parallel spins. Relaxing this order promised next to no gain, so its structure is the one to which the parallel start relaxed. The list leaves out further states, from +4.1 up."]}}